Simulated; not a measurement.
{"formula": "La4MnOS6", "space_group": "P6_3mc", "property": "magnetic ordering temperature, exchange couplings and magnons", "method": {"name": "r²SCAN fit to collinear orders' energies, with a classical Monte Carlo", "program": "The DFT code and UppASD 6.0.2", "known_error": "On insulators in our tests, it came within a quarter of the measured ordering temperature for 8 of 17, and was mostly too high."}, "notes": ["The couplings are from the energies of collinear orders, with the relaxed crystal held. 10 runs were made, in cells of up to 48 atoms. The k-meshes have 12 to 36 points.", "The Curie–Weiss temperature is much rougher than an ordering temperature, and can have the wrong sign where couplings compete.", "A coupling's neighbours are the number of such pairs that an atom of its first site has, on average.", "With the same couplings, quantum spins S would have mean-field and Curie–Weiss temperatures (S + 1)/S times as large as these classical ones.", "For Cr, Mn, Fe and Ni, r²SCAN's couplings are about 1.2 to 2.2 times too strong (judging by Alaei et al., arXiv:2504.15764). Classical spins order too low, which partly hides that in the temperature.", "The remaining notes are on the crystal's structure and ground state.", "r²SCAN can choose the wrong magnetic order, or give one to a crystal that really has none."], "caution": "Some of these results are doubtful; see the notes after them.", "structure": {"cell": {"a": 9.518, "c": 6.855}, "sites": [["La", "2b", "1/3", "2/3", 0], ["La", "6c", 0.1976, 0.8024, 0.4673], ["Mn", "2a", 0, 0, 0.28], ["O", "2b", "1/3", "2/3", 0.3459], ["S", "6c", 0.1231, 0.8769, 0.0681], ["S", "6c", 0.4694, 0.5306, 0.7454]], "relaxed_in": "r²SCAN", "starting_structure": "a measured one from the Crystallography Open Database"}, "values": {"neel_temperature_K": null, "mean_field_temperature_K": 108, "curie_weiss_temperature_K": -117, "model_keeps_the_order": true, "magnon_bandwidth_meV": 11, "fastest_magnon_speed_km_per_s": 5.6, "mean_spins_with_what_they_induce_μB": {"Mn": 5.0}, "chief_couplings": [{"pair": "Mn–Mn", "distance_Å": 3.43, "neighbours": 2, "spins": "opposed", "J_meV": -14.6}, {"pair": "Mn–Mn", "distance_Å": 6.86, "neighbours": 2, "spins": "parallel", "J_meV": -0.6}]}, "ground_state": {"method": "r²SCAN", "program": "dft", "energy_above_hull_meV_per_atom": 15, "magnetic_order": "antiferromagnetic"}, "notes_on_the_results": {"notes": ["They are fitted to E = −Σ J e·e over pairs of unit vectors, so a positive J favours parallel spins. There are 3 couplings, out to 9.5 Å, which take in those of longer bonds. Of the couplings, 1 is too small to tell from none, and taken as none. The fit misses the energies by 0.13 meV per spin, where those energies span 29 meV per spin.", "All of one atom's couplings add up to: Mn +28.0 meV. In such a sum each counts as positive where it favours this order. In the model, parallel spins lie 29 meV per spin above this order, with the structure held.", "In the model this order is stable against every small turn, so no spiral, canting or other order lies lower.", "In a classical Monte Carlo (UppASD) it orders at 3.3 K, against 108 K in mean field. Its couplings of over a twentieth of the strongest join the spins only into chains. The Monte Carlo's figure then rests on what little holds the order together, and on the shape of the sample that was simulated, so it isn't given as a value. Whether and where the real crystal orders would also depend on quantum fluctuations and on the anisotropy, which is left out.", "The magnons are from linear spin-wave theory without anisotropy. The long waves' speed in the slowest direction couldn't be settled.", "The remaining notes are on the crystal's structure and ground state.", "Without a U, the gap in r²SCAN of a compound with moments on an open d shell can be several times too narrow."]}, "run_times": {"this_property": ["r²SCAN single point, 2 runs (24 atoms, 36 k-points, spin-polarised): 51 to 56 s each on 4 vCPUs (AMD EPYC).", "r²SCAN single point, 8 runs (48 atoms, spin-polarised): from 28 s (18 k-points) to 2.0 min (16 k-points) on 16 vCPUs, summing to 9.9 min.", "UppASD, classical Heisenberg Monte Carlo temperature scan with the model's ground state and spin waves (2 spins and 4 couplings per cell, supercells of some thousands of spins): 29 s on 16 vCPUs (AMD EPYC).", "Together these used 2.9 vCPU-hours."]}}